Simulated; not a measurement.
{"formula": "MoSi", "space_group": "P4/nmm", "property": "relaxed structure and formation energy", "method": {"name": "r²SCAN", "program": "dft", "known_error": "On alloys and other crystals with few anions or none in our tests, it missed measured formation enthalpies by 0.05 eV per atom and volumes by 1.5% on average. Its competing phases and elements may have used one too. Put on one zero, their energies agreed within 0.13 meV per atom in nine of ten, but about one magnetic run in fifty ended in another state."}, "notes": ["A learned potential took the relaxation's first steps, and DFT finished it. No distortion of lower symmetry was looked for, except any that an order of spins or orbitals brings, so the crystal may be unstable against one.", "The hull is built from a list of measured and predicted phases of these elements, in the same method. Most of those were relaxed by a learned potential and then loosely by DFT, which in a few left the potential's cell as it was.", "In our tests the cohesive energies of 22 transition metals missed by 0.4 eV per atom on average, and a compound carries its elements' errors in proportion.", "The states at the Fermi level are averaged over about 0.1 eV.", "The formation energy is relative to bcc Mo and diamond Si."], "values": {"formation_energy_eV_per_atom": -0.373, "energy_above_hull_meV_per_atom": 57, "cohesive_energy_eV_per_atom": 5.52, "band_gap_eV": 0.0, "states_at_fermi_level_per_eV_per_atom": 0.3, "unenhanced_sommerfeld_coefficient_mJ_per_K2_per_mol_of_atoms": 0.71, "density_g_per_cm3": 7.4, "volume_Å3_per_atom": 13.92, "magnetic_order": "none", "dimensions_of_bonding": 3, "is_polar": false, "nearest_neighbours_Å": {"Mo–Si": 2.57}, "neighbours": {"Mo": "6 Si (4 at 2.57, 1 at 2.63 and 1 at 2.88 Å) and 8 Mo (4 at 2.78 and 4 at 3.18 Å)", "Si": "6 Mo (4 at 2.57, 1 at 2.63 and 1 at 2.88 Å) and 4 Si at 2.64 Å"}, "lowest_mixture_of_other_formulas": [{"formula": "Mo5Si3", "space_group": "I4/mcm", "share_of_atoms": 0.571, "formation_energy_eV_per_atom": -0.399, "structure_is_from": "the Materials Project"}, {"formula": "MoSi2", "space_group": "I4/mmm", "share_of_atoms": 0.429, "formation_energy_eV_per_atom": -0.471, "structure_is_from": "the Materials Project"}], "energy_above_that_mixture_meV_per_atom": 57}, "structure": {"origin_choice": 2, "cell": {"a": 3.181, "c": 5.503}, "sites": [["Mo", "2c", 0.25, 0.25, 0.1478], ["Si", "2c", 0.25, 0.25, 0.6251]], "relaxed_in": "r²SCAN", "before_relaxation": {"source": "a calculated one from the Alexandria database", "space_group": "P4/nmm", "origin_choice": 2, "cell": {"a": 3.196, "c": 5.538}, "sites": [["Mo", "2c", 0.25, 0.25, 0.1483], ["Si", "2c", 0.25, 0.25, 0.6256]]}}, "notes_on_the_results": {"notes": ["Another structure of this formula, one from the Materials Project in space group P-6m2, lies 114 meV per atom above the crystal.", "The relaxed crystal is itself among the listed phases, one from Alexandria.", "No lower state came from starting with parallel spins."]}, "run_times": {"relaxation_and_ground_state": ["The learned potential PET-MAD, first guess at the structure, which DFT may not use (4 atoms): 11 s on 4 vCPUs (Intel Xeon).", "r²SCAN single point, 4 runs (4 atoms): from 5 s (150 k-points, spin-polarised) to 7 s (576 k-points, spin-polarised, light settings) on 4 vCPUs (AMD EPYC), summing to 22 s.", "r²SCAN relaxation (4 atoms, 640 k-points, 6 steps): 8 s on 4 vCPUs (AMD EPYC).", "r²SCAN relaxation (4 atoms, 3,600 k-points, 6 steps): 7 s on 16 vCPUs (AMD EPYC).", "r²SCAN single point with band energies (4 atoms, 720 k-points, bands at 342 k-points): 8 s on 4 vCPUs (AMD EPYC).", "Together these used 5.1 vCPU-minutes."]}}